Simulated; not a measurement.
{"material": "amorphous SiO₂/largely crystalline HfO₂ with an oxide layer of Po, at 3.6×10¹⁴ cations/cm²", "family": "thinner and thicker dipole layers between amorphous silica and largely crystalline hafnia", "design": {"dopant": "Po", "codopant": null, "share": 50, "cations": 4}, "added_cations_1e14_per_cm2": {"Po": 3.63}, "method": "Learned potentials made this structure. NEP89 quenched the two films, and PET-MAD relaxed them, and then, with every mass set to 25 u, melted the middle of the stack at 5000 K, held it at 3200 K for 4.5 ps, cooled it to 1400 K in 9 ps and then to 100 K, and relaxed it. r²SCAN at 500 eV (PAW, Γ point, dipole correction) then relaxed it for up to 12 steps, towards 0.12 eV/Å. Atoms tagged 0 stayed where the potentials put them, and those tagged 2 moved as one body. The undoped stacks' and crystalline oxides' values were calculated beforehand in the DFT code, with the same PAW files. A threshold shift is the vacuum step of a blank, which is the same stack with a layer of HfO₂, less this stack's. The blank's layer has as many cations as this one. What HSE06 adds to the blank is taken from a blank with eight. No cell was tested for whether bonds still join the silica to the hafnia.", "check_against_measurements": "At this dose the method failed its check. With La, Al and Y, mean shifts from the blank were 0.165 V off, where predicting no shift gives 0.166, though the three came out in the measured order. From the stack with no layer, which wasn't the check's zero, they were 0.05 V off. The measured values were interpolated or scaled from other doses, and the other elements and quantities are unchecked at this one. No measured shift was compared for Po.", "limits": "There is no silicon channel, gate metal or fixed charge, and the layer was put at the interface by hand. The potentials have no explicit long-range electrostatics. PET-MAD's energies favour large dipoles more than r²SCAN's do, so it probably exaggerates differences between layers. The slab's free faces can set its gap. The melt's height is fixed by an assumed volume for each oxide, which the added thickness mostly repeats.", "note": "This is one small glass. Its step scatters from glass to glass by 0.6 to 1.2 V, depending on the layer, so only the mean of many is a prediction. A state's shares are as the DFT code divides it among the atoms, and another division would give other shares.", "zero_of_the_shifts": "The blank only adds HfO₂ to HfO₂, which should shift nothing, yet its vacuum step lies 0.21 ± 0.05 V from that of the stack with no layer, for an unknown cause. So the zero of these shifts is unsure by about that much, and those from the blank were mostly more negative than the measured ones.", "threshold_shift_of_all_cells_V": {"mean": -0.795, "standard_error": 0.072, "cells": 125, "mean_from_the_stack_with_no_layer": -0.567}, "r2SCAN": {"vacuum_step_hafnia_less_silica_eV": -1.163, "slab_gap_eV": 3.447, "highest_filled_state_shares": {"O": 0.94, "Si": 0.0, "Hf": 0.05, "Po": 0.01}, "lowest_empty_state_shares": {"O": 0.47, "Si": 0.04, "Hf": 0.01, "Po": 0.48}, "threshold_shift_V": 0.205, "largest_force_left_eV_per_angstrom": 0.051, "dopants": {"Po": {"effective_coordination_number": 3.45, "oxygen_bond_angstrom": 2.059, "share_of_its_oxygens_on_Si": 0.33, "share_of_its_oxygens_on_Hf": 0.58}}, "Si_O_Si_bridges": 41, "oxygens_on_one_Si": 14, "O_O_bonds": 0}, "structure_from_the_learned_potentials": {"cell_angstrom": [10.5, 10.5, 28.0], "elements": "O O O Si O O Si Si O O O O O O Si O O Si Si O O O Si O O Si Si Si Si O O O Si Si O O O O O O O O O Si O Si O O O O O O Si Si Si O Si O Si O Si O O Si O Si Si O O O O O O O Hf O O O Hf O O O Hf O O O O Hf Hf Hf O Hf Hf Hf O Hf Hf O Hf O Hf Hf O O O Hf Hf O O O O O Hf O O O Hf O O O Hf Hf O Hf O Hf Hf O O O O O O O O O Hf O O O O O O O O Po O O O Po O Po Po O O O", "tags": "001010111011001110000110000011110101011110001100110011000111111100001100212122211211121222112121112111212212211112122212222121111112221122221212111111111111", "positions_angstrom": [[1.993, 1.491, 8.782], [4.124, 2.274, 7.385], [2.201, 7.791, 12.2], [9.264, 4.665, 5.86], [8.793, 9.115, 10.102], [5.684, 2.677, 5.353], [4.79, 9.724, 9.454], [2.175, 4.882, 10.202], [8.24, 4.825, 15.264], [8.797, 4.752, 7.415], [0.465, 4.261, 16.54], [0.987, 5.627, 9.354], [2.145, 7.383, 7.845], [10.11, 0.345, 8.537], [6.588, 4.632, 10.191], [1.24, 2.464, 18.421], [3.18, 3.728, 9.61], [0.971, 0.713, 7.774], [4.201, 2.12, 5.779], [4.209, 0.537, 5.417], [8.827, 8.846, 5.87], [1.368, 4.076, 11.343], [8.677, 10.386, 9.106], [0.707, 1.694, 6.492], [6.186, 9.282, 5.85], [2.077, 8.446, 6.612], [9.853, 7.606, 6.18], [4.667, 9.713, 6.238], [8.702, 8.981, 11.722], [4.833, 7.57, 11.933], [7.202, 2.053, 12.335], [6.432, 4.693, 8.578], [0.854, 7.152, 8.81], [8.485, 1.404, 11.576], [7.365, 2.613, 7.484], [5.579, 3.701, 10.99], [4.688, 10.034, 7.826], [3.528, 8.836, 10.069], [9.67, 4.57, 19.03], [0.85, 8.207, 10.035], [0.973, 10.052, 12.163], [10.065, 7.369, 7.806], [2.804, 2.816, 5.206], [7.881, 3.848, 8.402], [4.959, 0.715, 10.137], [7.727, 9.282, 16.195], [1.689, 9.894, 7.217], [1.978, 3.761, 7.483], [8.125, 3.88, 10.014], [6.677, 6.138, 10.764], [3.549, 8.567, 5.937], [7.71, 10.076, 7.873], [3.417, 7.587, 11.147], [0.507, 3.152, 12.342], [2.926, 2.761, 8.352], [8.186, 3.61, 5.187], [1.425, 3.113, 6.098], [6.024, 8.674, 9.83], [0.279, 5.084, 17.911], [4.037, 6.01, 16.835], [6.215, 7.648, 11.085], [9.778, 2.347, 11.676], [8.765, 10.48, 12.333], [0.873, 8.547, 11.64], [9.304, 6.249, 5.444], [7.235, 2.443, 5.862], [7.643, 9.903, 6.263], [7.726, 0.898, 5.571], [8.116, 1.098, 10.028], [3.203, 6.092, 10.556], [0.268, 4.088, 5.527], [0.856, 7.983, 5.629], [8.328, 4.833, 22.76], [9.542, 8.506, 19.083], [1.783, 3.08, 22.384], [3.031, 4.252, 14.68], [8.325, 1.333, 22.756], [0.312, 10.081, 20.999], [9.698, 8.33, 21.285], [3.923, 10.332, 16.937], [9.032, 10.001, 16.948], [0.31, 3.082, 20.997], [4.669, 4.534, 15.686], [8.821, 2.585, 16.969], [7.179, 5.079, 18.507], [3.035, 10.088, 20.801], [4.198, 8.336, 19.19], [1.784, 10.081, 22.386], [1.784, 6.579, 22.38], [7.035, 6.58, 22.388], [10.136, 6.544, 17.526], [1.248, 0.1, 14.088], [4.45, 8.333, 21.282], [3.373, 6.55, 18.56], [3.078, 8.333, 22.752], [7.851, 10.136, 18.823], [8.156, 6.8, 18.65], [3.892, 2.968, 16.958], [7.031, 3.08, 22.385], [3.134, 0.033, 14.173], [2.982, 9.856, 18.574], [7.854, 3.217, 18.592], [0.635, 1.332, 22.812], [7.419, 9.233, 14.642], [3.078, 4.83, 22.751], [9.698, 1.331, 21.285], [1.281, 3.446, 14.948], [5.887, 8.334, 22.813], [5.56, 3.08, 20.994], [1.057, 10.281, 17.996], [0.592, 9.138, 15.333], [9.922, 8.027, 12.212], [10.456, 1.435, 17.468], [3.037, 6.582, 20.796], [2.041, 7.999, 17.917], [5.563, 6.582, 20.998], [4.445, 1.33, 21.285], [0.637, 4.834, 22.81], [3.963, 1.334, 19.068], [8.286, 10.081, 20.801], [7.033, 10.081, 22.385], [9.696, 4.831, 21.285], [8.328, 8.331, 22.758], [5.234, 1.346, 17.268], [0.637, 8.328, 22.811], [2.981, 3.25, 18.727], [0.256, 8.55, 17.228], [7.971, 7.642, 16.526], [1.771, 5.14, 18.582], [1.449, 2.108, 13.176], [5.494, 10.358, 12.656], [8.285, 6.581, 20.802], [0.312, 6.58, 20.991], [5.886, 4.831, 22.809], [5.767, 6.313, 14.922], [9.294, 1.236, 19.172], [4.449, 4.831, 21.28], [5.884, 1.33, 22.811], [3.031, 3.076, 20.798], [3.077, 1.332, 22.76], [4.25, 4.792, 19.238], [8.282, 3.084, 20.801], [6.704, 1.458, 18.746], [5.564, 10.082, 20.992], [6.586, 10.029, 17.066], [7.477, 2.901, 14.979], [7.005, 8.308, 18.996], [7.353, 8.181, 12.106], [5.829, 3.684, 14.12], [5.168, 1.845, 11.927], [0.727, 1.537, 15.555], [7.64, 6.651, 14.574], [5.007, 9.813, 14.536], [6.344, 3.2, 16.688], [0.011, 4.096, 13.575], [5.606, 1.136, 15.19]]}, "structure_after_r2SCAN": {"cell_angstrom": [10.5, 10.5, 28.0], "elements": "O O O Si O O Si Si O O O O O O Si O O Si Si O O O Si O O Si Si Si Si O O O Si Si O O O O O O O O O Si O Si O O O O O O Si Si Si O Si O Si O Si O O Si O Si Si O O O O O O O Hf O O O Hf O O O Hf O O O O Hf Hf Hf O Hf Hf Hf O Hf Hf O Hf O Hf Hf O O O Hf Hf O O O O O Hf O O O Hf O O O Hf Hf O Hf O Hf Hf O O O O O O O O O Hf O O O O O O O O Po O O O Po O Po Po O O O", "tags": "001010111011001110000110000011110101011110001100110011000111111100001100212122211211121222112121112111212212211112122212222121111112221122221212111111111111", "positions_angstrom": [[1.993, 1.491, 8.782], [4.124, 2.274, 7.385], [2.259, 7.762, 12.175], [9.264, 4.665, 5.86], [8.816, 9.127, 10.09], [5.684, 2.677, 5.353], [4.837, 9.736, 9.447], [2.223, 4.923, 10.182], [8.618, 5.169, 15.475], [8.797, 4.752, 7.415], [0.937, 4.497, 16.449], [1.008, 5.63, 9.344], [2.145, 7.383, 7.845], [10.11, 0.345, 8.537], [6.616, 4.65, 10.207], [1.698, 2.716, 18.347], [3.182, 3.719, 9.616], [0.971, 0.713, 7.774], [4.201, 2.12, 5.779], [4.209, 0.537, 5.417], [8.827, 8.846, 5.87], [1.416, 4.218, 11.384], [8.681, 10.396, 9.096], [0.707, 1.694, 6.492], [6.186, 9.282, 5.85], [2.077, 8.446, 6.612], [9.853, 7.606, 6.18], [4.667, 9.713, 6.238], [8.77, 9.042, 11.71], [4.901, 7.57, 11.921], [7.309, 2.149, 12.275], [6.439, 4.692, 8.592], [0.854, 7.152, 8.81], [8.571, 1.474, 11.531], [7.365, 2.613, 7.484], [5.597, 3.738, 11.017], [4.688, 10.034, 7.826], [3.578, 8.865, 10.079], [10.143, 4.766, 18.958], [0.872, 8.215, 10.037], [1.166, 10.085, 12.157], [10.065, 7.369, 7.806], [2.804, 2.816, 5.206], [7.881, 3.848, 8.402], [5.013, 0.729, 10.131], [8.144, 9.48, 16.152], [1.689, 9.894, 7.217], [1.978, 3.761, 7.483], [8.148, 3.887, 10.01], [6.772, 6.168, 10.751], [3.549, 8.567, 5.937], [7.71, 10.076, 7.873], [3.489, 7.592, 11.13], [0.607, 3.199, 12.325], [2.926, 2.761, 8.352], [8.186, 3.61, 5.187], [1.425, 3.113, 6.098], [6.076, 8.701, 9.839], [0.74, 5.292, 17.844], [4.424, 6.222, 16.76], [6.289, 7.667, 11.089], [9.893, 2.39, 11.643], [8.872, 10.55, 12.273], [0.967, 8.587, 11.635], [9.304, 6.249, 5.444], [7.235, 2.443, 5.862], [7.643, 9.903, 6.263], [7.726, 0.898, 5.571], [8.148, 1.129, 10.002], [3.277, 6.124, 10.478], [0.268, 4.088, 5.527], [0.856, 7.983, 5.629], [8.802, 5.059, 22.703], [9.997, 8.716, 19.032], [2.258, 3.307, 22.327], [3.376, 4.409, 14.554], [8.8, 1.56, 22.699], [0.787, 10.308, 20.942], [10.173, 8.557, 21.228], [4.347, 10.545, 16.874], [9.45, 10.194, 16.898], [0.785, 3.309, 20.94], [5.003, 4.761, 15.577], [9.311, 2.814, 16.908], [7.637, 5.284, 18.528], [3.51, 10.314, 20.744], [4.662, 8.566, 19.122], [2.259, 10.308, 22.33], [2.259, 6.806, 22.323], [7.51, 6.807, 22.331], [10.592, 6.752, 17.476], [1.592, 0.237, 14.035], [4.925, 8.559, 21.226], [3.829, 6.779, 18.507], [3.553, 8.56, 22.696], [8.282, 10.358, 18.784], [8.605, 7.008, 18.602], [4.337, 3.202, 16.876], [7.506, 3.307, 22.328], [3.486, 0.158, 14.055], [3.433, 10.073, 18.532], [8.32, 3.422, 18.558], [1.11, 1.558, 22.756], [7.795, 9.37, 14.604], [3.553, 5.057, 22.694], [10.173, 1.558, 21.228], [1.625, 3.6, 14.86], [6.362, 8.561, 22.756], [6.035, 3.306, 20.938], [1.498, 10.488, 17.982], [0.979, 9.312, 15.3], [10.005, 8.123, 12.237], [10.93, 1.64, 17.444], [3.512, 6.809, 20.74], [2.499, 8.224, 17.866], [6.038, 6.809, 20.941], [4.92, 1.557, 21.228], [1.112, 5.06, 22.753], [4.426, 1.565, 18.987], [8.761, 10.308, 20.745], [7.508, 10.308, 22.328], [10.171, 5.058, 21.228], [8.803, 8.558, 22.701], [5.683, 1.574, 17.209], [1.112, 8.555, 22.754], [3.449, 3.491, 18.669], [0.699, 8.749, 17.22], [8.382, 7.844, 16.492], [2.228, 5.365, 18.518], [1.669, 2.205, 13.064], [5.783, 10.402, 12.645], [8.76, 6.808, 20.745], [0.787, 6.807, 20.934], [6.361, 5.058, 22.753], [6.114, 6.659, 14.885], [9.748, 1.468, 19.112], [4.924, 5.057, 21.224], [6.359, 1.557, 22.754], [3.506, 3.303, 20.741], [3.552, 1.559, 22.704], [4.71, 5.022, 19.175], [8.757, 3.311, 20.744], [7.158, 1.656, 18.71], [6.039, 10.309, 20.935], [7.004, 10.259, 16.99], [7.986, 3.29, 15.026], [7.464, 8.534, 18.937], [7.436, 8.21, 12.11], [6.344, 4.067, 14.174], [5.301, 1.81, 11.9], [1.212, 1.708, 15.526], [7.995, 6.898, 14.563], [5.344, 10.001, 14.572], [6.831, 3.375, 16.718], [0.104, 4.067, 13.62], [5.935, 1.351, 15.102]]}, "run_times": ["melt and quench of 2 cells with the learned potential PET-MAD, 64 runs (156 atoms): 1,996 to 5,693 s each on 4 vCPUs (AMD EPYC, Intel Xeon).", "r²SCAN relaxation, 128 runs (156 atoms): 351 to 2,498 s each on 16 vCPUs (AMD EPYC, Intel Xeon).", "HSE06 single point, 4 runs (156 atoms): 860 to 1,402 s each on 16 vCPUs (AMD EPYC, Intel Xeon)."]}